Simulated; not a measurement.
{"molecule": "MoFCl3", "what": "How trichlorofluoromolybdenum ionises, takes up an electron and breaks into ions, in the gas", "formula": "Cl3FMo", "about": "Each species is calculated as one molecule in vacuum, in its lowest form found. Molecules are chosen to fill series, and some have never been made.", "series": ["The ions of MFCl3, in the gas", "The ions of MoCl3X, in the gas", "The ions of MoFₙCl3, in the gas", "The ions of MoF₄₋ₙClₙ, in the gas", "The ions of MoFClₙ, in the gas", "Ions by the loss of F from MFCl3, in the gas", "Ions by the loss of X from MoCl3X, in the gas", "Ions by the loss of F from MoFₙCl3, in the gas", "Ions by the loss of F from MoF₄₋ₙClₙ, in the gas", "Ions by the loss of F from MoFClₙ, in the gas", "Ions by the loss of Cl from MFCl3, in the gas", "Ions by the loss of Cl from MoCl3X, in the gas", "Ions by the loss of Cl from MoFₙCl3, in the gas", "Ions by the loss of Cl from MoF₄₋ₙClₙ, in the gas", "Ions by the loss of Cl from MoFClₙ, in the gas"], "method": {"program": "PySCF 2.15.1, with density fitting. Our own code converges most of its orbitals, by direct minimisation, moves the atoms, and does some of its sums in a faster order.", "structures": "Relaxed in ωB97X-D3(BJ) and def2-TZVP (def2-SVP on C and H past 12 atoms), with core potentials beyond Kr, and with diffuse s and p functions for an anion. Differences of its forces gave the harmonic vibrations. Hirshfeld's charges and spins rest on spherical, spin-restricted Hartree–Fock atoms in their ground configurations, with fractional fillings.", "search": "A neutral's shapes, conformers and spins were searched with the learned potential OrbMol-v2, and then with DFT. Each ion was relaxed in its likely spins, first in def2-SVP, from the neutral's structure, from forms that the potential proposed and, with up to 8 atoms, from stretched and bent ones. It's the lowest form that any start reached, even if its bonds changed. Other isomers weren't searched for, and may lie lower.", "energies": "Differences of single points on those structures, with all electrons and scalar relativity (X2C), in x2c-TZVPPall with diffuse s, p and d functions (on H, x2c-TZVPall with a diffuse s). Each electronic state is the lowest found in ωB97X-D3(BJ), and the other methods start from it. Open shells are unrestricted, and so is a singlet where that was found to lower it. The main method is ωB97M-V, whose VV10 term is added after convergence, and B2GP-PLYP is a double hybrid. Each species has the spin that is lowest in ωB97M-V, unless all three other functionals put another lower. PBE0, and r²SCAN more so, tend to spread a hole or an extra electron too widely, which makes such ions too stable. An anion counts only if it holds its electron, in ωB97M-V and at its own structure, since the energy of one that doesn't depends on the basis.", "CCSD(T)": "On BHandHLYP's determinant of the same state, in x2c-QZVPPall with diffuse s to f functions (on H, x2c-TZVPPall with diffuse s and p). The empty orbitals are cut to the natural ones with fillings over about 10⁻⁴, and MP2 adds the rest. The valence is correlated, with the outer core of groups 1 to 12 and the filled d shell of groups 13 and 14. It isn't extrapolated to a complete basis.", "shared_terms": "Every method's value includes the same spin–orbit shift, from two-component X2C with Boettger's screening, in a split-valence basis, with 30% exact and 70% non-collinear Slater exchange, whose spin part is scaled where a transition metal's spin would otherwise change. In tests that scaling itself lowered a state by up to 0.14 eV (2% of an ionisation energy), and which states had it isn't recorded. The shift can also miss much of a degenerate level's lowering, which matters most in small radicals of heavy metals. Adiabatic values and thresholds are for 0 K, with the same unscaled zero-point energies. Vertical ones have none. An affinity is positive where the anion lies below the neutral.", "neutrals_whose_search_was_refined_in_PBE0-D3(BJ)_in_dft": ["MoFCl3", "MoCl3"]}, "checks_against_measurements": ["On 24 measured vertical ionisation energies of transition metals' compounds (d⁰ and d¹⁰ halides and oxides, metallocenes and two carbonyls), ωB97M-V is off by a mean of 0.22 eV (2.3%), which passes the limit of 5% that was set beforehand, as do its trends. It had no case like this one, so this counts as unchecked.", "On 23 measured adiabatic ionisation energies of transition metals' compounds (small oxides, carbonyls, Cp compounds and three monofluorides), ωB97M-V is off by a mean of 0.22 eV (2.9%), which passes the limit of 5% that was set beforehand, as do its trends. It had no case like this one, so this counts as unchecked.", "On 36 measured adiabatic electron affinities of transition metals' compounds (mostly oxides and carbonyls, with only two halides), ωB97M-V is off by a mean of 0.20 eV (9.8%), which passes the limit of 12% that was set beforehand, as do its trends. It had no case like this one, so this counts as unchecked.", "On 14 measured vertical detachment energies (two thirds of them of metal halides' closed-shell anions), ωB97M-V is off by a mean of 0.13 eV (2.7%), but that is too few to judge. It gave no value for 1 more. Its mean signed error is -2.0%, and its largest is 0.22 eV. Its differences between related molecules are 17% off, and 5 of the 5 that are clearly not zero have the right sign. The other methods' mean errors are PBE0-D3(BJ) 11.1% on 14, r²SCAN-D4 15.0% on 14, B2GP-PLYP-D3(BJ) 5.4% on 14, CCSD(T) 1.2% on 14.", "On 16 measured thresholds of dissociative ionisation (of halomethanes, three hydrides and three carbonyls), ωB97M-V is off by a mean of 0.25 eV (2.1%), which passes the limit of 3% that was set beforehand, as do its trends. It had no case like this one, so this counts as unchecked.", "Vertical affinities and the other thresholds have no check of their own."], "check_of_the_search": "120 of these molecules, of up to 25 atoms, were drawn at random and calculated again from other starts, with twice the search. Of 63 main-group ones, 59 kept their ionisation energies and adiabatic affinity within 0.05 eV (about 0.5% of an ionisation energy), and in 1 a value changed by over 0.2 eV or only one search found the ion. Of 57 with a transition metal, 54 kept their ionisation energies and adiabatic affinity within 0.05 eV (about 0.5% of an ionisation energy), and in none a value changed by over 0.2 eV or only one search found the ion.", "check_in_a_second_code": "Psi4 1.11 repeated ωB97M-V's single points for 56 small molecules drawn at random, from its own first guess and with no search for the electronic state. Of 99 adiabatic ionisation energies and affinities, 88 agree within 0.02 eV (about 0.2% of an ionisation energy, or 1% of an affinity), and 9 differ by over 0.1 eV. In 8 of those Psi4's total energies are the higher, as they would be if it stopped in a higher state. The median difference is 0.3 meV. ", "doubts": ["Some of these results are doubtful; see the notes after them."], "ionisation": {"vertical_ionisation_energy": {"eV": {"ωB97M-V": 9.34, "PBE0-D3(BJ)": 9.18, "r²SCAN-D4": 8.87, "B2GP-PLYP-D3(BJ)": 8.93, "CCSD(T)": 9.09}, "agreement": "They agree on its sign, and span 0.47 eV (5% of ωB97M-V's).", "of_which_eV": {"spin–orbit": -0.02}}, "adiabatic_ionisation_energy": {"eV": {"ωB97M-V": 9.11, "PBE0-D3(BJ)": 8.95, "r²SCAN-D4": 8.74, "B2GP-PLYP-D3(BJ)": 8.8, "CCSD(T)": 8.95}, "agreement": "They agree on its sign, and span 0.37 eV (4% of ωB97M-V's).", "of_which_eV": {"zero-point": 0.02, "spin–orbit": 0.0}}, "the_ion's_relaxation_from_the_neutral's_structure_in_ωB97M-V_eV": -0.27, "the_orbital_that_is_emptied_in_ωB97M-V": {"percent_on": {"Mo 4d": 60, "Cl 3p": 32, "F 2p": 5}, "rms_radius_Å": 1.6, "without_that_electron_it_is_a": "doublet"}}, "attachment": {"vertical_electron_affinity": {"eV": {"ωB97M-V": 1.9, "PBE0-D3(BJ)": 1.66, "r²SCAN-D4": 1.39, "B2GP-PLYP-D3(BJ)": 1.63, "CCSD(T)": 1.73}, "agreement": "They agree on its sign, and span 0.51 eV (27% of ωB97M-V's).", "of_which_eV": {"spin–orbit": 0.04}}, "adiabatic_electron_affinity": {"eV": {"ωB97M-V": 2.77, "PBE0-D3(BJ)": 2.55, "r²SCAN-D4": 2.4, "B2GP-PLYP-D3(BJ)": 2.55, "CCSD(T)": 2.7}, "agreement": "They agree on its sign, and span 0.37 eV (13% of ωB97M-V's).", "of_which_eV": {"zero-point": 0.03, "spin–orbit": 0.0}}, "anion's_vertical_detachment_energy": {"eV": {"ωB97M-V": 3.71, "PBE0-D3(BJ)": 3.53, "r²SCAN-D4": 3.25, "B2GP-PLYP-D3(BJ)": 3.49, "CCSD(T)": 3.6}, "agreement": "They agree on its sign, and span 0.46 eV (12% of ωB97M-V's).", "of_which_eV": {"spin–orbit": -0.01}}, "the_ion's_relaxation_from_the_neutral's_structure_in_ωB97M-V_eV": -0.88, "the_extra_electron's_orbital_in_the_relaxed_anion_in_ωB97M-V": {"percent_on": {"Mo 4d": 66, "Cl 3p": 26}, "rms_radius_Å": 1.7, "without_that_electron_it_is_a": "triplet"}}, "breaking": {"a_threshold_is": "The least energy that an electron has to bring, for two parts at rest in their lowest forms. An ion can appear later than that, since no barrier or rate of breaking is calculated, and attachment happens only at the molecule's resonances, which aren't calculated either. A negative threshold means that the step gives out energy. To break a bond into neutrals or an ion pair, an electron usually has to excite the molecule first, which can take several eV more than the energy given. Only the breaks that are listed were calculated, and another, such as one within a ligand or the loss of H2 or HX, may need less.", "breaks": [{"parts": [{"species": "MoCl3", "name": "molybdenum trichloride", "spins": {"MoCl3": "quartet", "MoCl3⁺": "triplet", "MoCl3⁻": "quintet"}, "in_ωB97M-V_eV": {"adiabatic ionisation energy": 9.11, "adiabatic electron affinity": 2.52}}, {"species": "F", "name": "fluorine atom", "spins": {"F": "doublet", "F⁺": "triplet", "F⁻": "singlet"}, "in_ωB97M-V_eV": {"adiabatic ionisation energy": 17.43, "adiabatic electron affinity": 3.34}}], "thresholds": [{"bond dissociation energy at 0 K": "MoFCl3 → MoCl3 + F", "eV": {"ωB97M-V": 4.57, "PBE0-D3(BJ)": 4.56, "r²SCAN-D4": 4.87, "B2GP-PLYP-D3(BJ)": 4.65, "CCSD(T)": 4.58}, "agreement": "They agree on its sign, and span 0.31 eV (7% of ωB97M-V's).", "of_which_eV": {"zero-point": -0.06, "spin–orbit": 0.0}}, {"dissociative ionisation": "e⁻ + MoFCl3 → MoCl3⁺ + F + 2 e⁻", "eV": {"ωB97M-V": 13.68, "PBE0-D3(BJ)": 13.53, "r²SCAN-D4": 13.64, "B2GP-PLYP-D3(BJ)": 13.51, "CCSD(T)": 13.56}, "agreement": "They agree on its sign, and span 0.17 eV (1% of ωB97M-V's).", "of_which_eV": {"zero-point": -0.06, "spin–orbit": -0.01}, "dissociation_energy_of_MoFCl3⁺_into_these_in_ωB97M-V_eV": 4.57}, {"dissociative ionisation": "e⁻ + MoFCl3 → MoCl3 + F⁺ + 2 e⁻", "eV": {"ωB97M-V": 22.0, "PBE0-D3(BJ)": 21.99, "r²SCAN-D4": 22.39, "B2GP-PLYP-D3(BJ)": 22.02, "CCSD(T)": 21.91}, "agreement": "They agree on its sign, and span 0.48 eV (2% of ωB97M-V's).", "of_which_eV": {"zero-point": -0.06, "spin–orbit": 0.0}, "dissociation_energy_of_MoFCl3⁺_into_these_in_ωB97M-V_eV": 12.89}, {"dissociative attachment": "e⁻ + MoFCl3 → MoCl3⁻ + F", "eV": {"ωB97M-V": 2.06, "PBE0-D3(BJ)": 2.16, "r²SCAN-D4": 2.56, "B2GP-PLYP-D3(BJ)": 2.26, "CCSD(T)": 2.1}, "agreement": "They agree on its sign, and span 0.50 eV (24% of ωB97M-V's).", "of_which_eV": {"zero-point": -0.09, "spin–orbit": 0.0}, "dissociation_energy_of_MoFCl3⁻_into_these_in_ωB97M-V_eV": 4.82}, {"dissociative attachment": "e⁻ + MoFCl3 → MoCl3 + F⁻", "eV": {"ωB97M-V": 1.24, "PBE0-D3(BJ)": 1.34, "r²SCAN-D4": 1.58, "B2GP-PLYP-D3(BJ)": 1.3, "CCSD(T)": 1.24}, "agreement": "They agree on its sign, and span 0.34 eV (27% of ωB97M-V's).", "of_which_eV": {"zero-point": -0.06, "spin–orbit": 0.0}, "dissociation_energy_of_MoFCl3⁻_into_these_in_ωB97M-V_eV": 4.01}, {"ion pair": "e⁻ + MoFCl3 → MoCl3⁺ + F⁻ + e⁻", "eV": {"ωB97M-V": 10.35, "PBE0-D3(BJ)": 10.31, "r²SCAN-D4": 10.35, "B2GP-PLYP-D3(BJ)": 10.16, "CCSD(T)": 10.22}, "agreement": "They agree on its sign, and span 0.19 eV (2% of ωB97M-V's).", "of_which_eV": {"zero-point": -0.06, "spin–orbit": -0.01}}]}, {"parts": [{"species": "MoFCl2", "name": "dichlorofluoromolybdenum", "spins": {"MoFCl2": "quartet", "MoFCl2⁺": "triplet", "MoFCl2⁻": "quintet"}, "in_ωB97M-V_eV": {"adiabatic ionisation energy": 9.18, "adiabatic electron affinity": 2.14}}, {"species": "Cl", "name": "chlorine atom", "spins": {"Cl": "doublet", "Cl⁺": "triplet", "Cl⁻": "singlet"}, "in_ωB97M-V_eV": {"adiabatic ionisation energy": 12.99, "adiabatic electron affinity": 3.59}}], "thresholds": [{"bond dissociation energy at 0 K": "MoFCl3 → MoFCl2 + Cl", "eV": {"ωB97M-V": 3.29, "PBE0-D3(BJ)": 3.39, "r²SCAN-D4": 3.62, "B2GP-PLYP-D3(BJ)": 3.43, "CCSD(T)": 3.3}, "agreement": "They agree on its sign, and span 0.33 eV (10% of ωB97M-V's).", "of_which_eV": {"zero-point": -0.04, "spin–orbit": -0.04}}, {"dissociative ionisation": "e⁻ + MoFCl3 → MoFCl2⁺ + Cl + 2 e⁻", "eV": {"ωB97M-V": 12.47, "PBE0-D3(BJ)": 12.48, "r²SCAN-D4": 12.5, "B2GP-PLYP-D3(BJ)": 12.43, "CCSD(T)": 12.41}, "agreement": "They agree on its sign, and span 0.09 eV (1% of ωB97M-V's).", "of_which_eV": {"zero-point": -0.03, "spin–orbit": -0.04}, "dissociation_energy_of_MoFCl3⁺_into_these_in_ωB97M-V_eV": 3.36}, {"dissociative ionisation": "e⁻ + MoFCl3 → MoFCl2 + Cl⁺ + 2 e⁻", "eV": {"ωB97M-V": 16.28, "PBE0-D3(BJ)": 16.37, "r²SCAN-D4": 16.65, "B2GP-PLYP-D3(BJ)": 16.31, "CCSD(T)": 16.2}, "agreement": "They agree on its sign, and span 0.45 eV (3% of ωB97M-V's).", "of_which_eV": {"zero-point": -0.04, "spin–orbit": -0.01}, "dissociation_energy_of_MoFCl3⁺_into_these_in_ωB97M-V_eV": 7.17}, {"dissociative attachment": "e⁻ + MoFCl3 → MoFCl2⁻ + Cl", "eV": {"ωB97M-V": 1.15, "PBE0-D3(BJ)": 1.34, "r²SCAN-D4": 1.63, "B2GP-PLYP-D3(BJ)": 1.35, "CCSD(T)": 1.15}, "agreement": "They agree on its sign, and span 0.48 eV (42% of ωB97M-V's).", "of_which_eV": {"zero-point": -0.07, "spin–orbit": -0.04}, "dissociation_energy_of_MoFCl3⁻_into_these_in_ωB97M-V_eV": 3.92}, {"dissociative attachment": "e⁻ + MoFCl3 → MoFCl2 + Cl⁻", "eV": {"ωB97M-V": -0.3, "PBE0-D3(BJ)": -0.13, "r²SCAN-D4": 0.05, "B2GP-PLYP-D3(BJ)": -0.08, "CCSD(T)": -0.22}, "agreement": "They leave its sign open, as one is within 0.05 eV of zero, and span 0.35 eV (117% of ωB97M-V's).", "of_which_eV": {"zero-point": -0.04, "spin–orbit": 0.0}, "dissociation_energy_of_MoFCl3⁻_into_these_in_ωB97M-V_eV": 2.47}, {"ion pair": "e⁻ + MoFCl3 → MoFCl2⁺ + Cl⁻ + e⁻", "eV": {"ωB97M-V": 8.88, "PBE0-D3(BJ)": 8.96, "r²SCAN-D4": 8.93, "B2GP-PLYP-D3(BJ)": 8.93, "CCSD(T)": 8.89}, "agreement": "They agree on its sign, and span 0.08 eV (1% of ωB97M-V's).", "of_which_eV": {"zero-point": -0.03, "spin–orbit": 0.0}}]}], "notes": ["In ωB97M-V the lowest dissociative ionisation here is e⁻ + MoFCl3 → MoFCl2⁺ + Cl + 2 e⁻, at 12.47 eV. It's the lowest in the other methods too.", "In ωB97M-V the lowest dissociative attachment here is e⁻ + MoFCl3 → MoFCl2 + Cl⁻, at -0.30 eV. It's the lowest in the other methods too."]}, "structures": [{"species": "MoFCl3", "spin": "triplet", "⟨S²⟩_in_ωB97M-V": 2.01, "spins_relaxed": ["singlet", "triplet"], "electronic_energies_of_other_low_spins_over_this_one_eV": {"singlet": {"ωB97M-V": 0.33, "PBE0-D3(BJ)": 0.36, "r²SCAN-D4": 0.41, "B2GP-PLYP-D3(BJ)": 0.37, "note": "This is a mixture of spins (⟨S²⟩ is 1.00 in ωB97M-V), so the pure singlet's gap may differ much. It's probably about twice as large."}}, "in_ωB97X-D3(BJ)": {"parts": [{"part": "Mo", "count": 1, "Hirshfeld_charge_e": 0.71, "Hirshfeld_spin": 1.54}, {"part": "F", "count": 1, "distances_Å": {"Mo–F": 1.833}, "Hirshfeld_charge_e": -0.23, "Hirshfeld_spin": 0.08}, {"part": "Cl", "count": 3, "distances_Å": {"Mo–Cl": 2.228}, "Hirshfeld_charge_e": -0.16, "Hirshfeld_spin": 0.13}], "angles_degrees": {"Cl–Mo–Cl": [106], "Cl–Mo–F": [113]}, "zero_point_energy_eV": 0.161, "harmonic_wavenumbers_cm⁻¹": "92 94 106 138 142 428 449 449 704", "atoms_Å": "Mo 0.000 0.000 0.000; F 0.795 -1.358 -0.938; Cl 1.059 1.945 -0.247; Cl -0.066 -0.396 2.192; Cl -2.108 0.358 -0.627"}}, {"species": "MoFCl3⁺", "spin": "doublet", "⟨S²⟩_in_ωB97M-V": 0.75, "spins_relaxed": ["doublet", "quartet"], "starts_relaxed": {"by the learned potential": 26, "by DFT": 10}, "in_ωB97X-D3(BJ)": {"parts": [{"part": "Mo", "count": 1, "Hirshfeld_charge_e": 0.91, "Hirshfeld_spin": 0.74}, {"part": "F", "count": 1, "distances_Å": {"Mo–F": 1.779}, "Hirshfeld_charge_e": -0.12, "Hirshfeld_spin": 0.03}, {"part": "Cl", "count": 2, "distances_Å": {"Mo–Cl": 2.152}, "Hirshfeld_charge_e": 0.07, "Hirshfeld_spin": 0.09}, {"part": "Cl", "count": 1, "distances_Å": {"Mo–Cl": 2.151}, "Hirshfeld_charge_e": 0.07, "Hirshfeld_spin": 0.04}], "angles_degrees": {"Cl–Mo–Cl": [106, 108], "Cl–Mo–F": [107, 108, 121]}, "zero_point_energy_eV": 0.184, "harmonic_wavenumbers_cm⁻¹": "94 103 139 141 171 489 518 525 796", "atoms_Å": "Mo 0.000 0.000 0.000; F 0.909 -1.295 -0.812; Cl 1.083 1.835 -0.306; Cl 0.003 -0.419 2.111; Cl -2.044 0.402 -0.534"}}, {"species": "MoFCl3⁻", "spin": "quartet", "⟨S²⟩_in_ωB97M-V": 3.76, "spins_relaxed": ["doublet", "quartet"], "electronic_energies_of_other_low_spins_over_this_one_eV": {"doublet": {"ωB97M-V": 0.45, "PBE0-D3(BJ)": 0.5, "r²SCAN-D4": 0.5, "B2GP-PLYP-D3(BJ)": 0.5, "note": "This is a mixture of spins (⟨S²⟩ is 1.12 in ωB97M-V), so the pure doublet's gap may differ much."}}, "starts_relaxed": {"by the learned potential": 44, "by DFT": 18}, "in_ωB97X-D3(BJ)": {"parts": [{"part": "Mo", "count": 1, "Hirshfeld_charge_e": 0.48, "Hirshfeld_spin": 2.52}, {"part": "F", "count": 1, "distances_Å": {"Mo–F": 1.892}, "Hirshfeld_charge_e": -0.32, "Hirshfeld_spin": 0.1}, {"part": "Cl", "count": 2, "distances_Å": {"Mo–Cl": 2.387}, "Hirshfeld_charge_e": -0.41, "Hirshfeld_spin": 0.14}, {"part": "Cl", "count": 1, "distances_Å": {"Mo–Cl": 2.309}, "Hirshfeld_charge_e": -0.33, "Hirshfeld_spin": 0.11}], "angles_degrees": {"Cl–Mo–Cl": [99, 146], "Cl–Mo–F": [97, 123]}, "zero_point_energy_eV": 0.132, "harmonic_wavenumbers_cm⁻¹": "68 73 109 110 124 307 330 377 624", "atoms_Å": "Mo 0.000 0.000 0.000; F 1.051 -1.294 -0.896; Cl 0.992 1.928 -0.998; Cl -0.329 -1.251 2.007; Cl -2.205 0.419 -0.544"}}], "notes_on_the_results": {"doubts": ["In the reference determinant of CCSD(T), MoFCl3⁻ at the neutral's structure is a mixture of spins (⟨S²⟩ is 1.08, against 0.75 for a pure doublet), which makes CCSD(T) less sure."]}, "run_times": ["ωB97X-D3(BJ) relaxations of a neutral species, with its vibrations, and its single points in four functionals and with spin–orbit coupling, and its ions at that structure, its Hartree–Fock orbitals and its dipole in small fields, in PySCF, 5 runs (1 to 5 atoms): 14 to 1,324 s each on 4 vCPUs (AMD EPYC).", "CCSD(T) in a quadruple-zeta basis, in PySCF, 18 runs (4 to 5 atoms): 316 to 1,672 s each on 16 vCPUs (AMD EPYC, Intel Xeon).", "search over the ions' shapes, conformers and spins, with the learned potential OrbMol-v2, 3 runs (4 to 5 atoms): 19 to 32 s each on 4 vCPUs (AMD EPYC, Intel Xeon).", "ωB97X-D3(BJ) relaxations of a cation, with its vibrations, and its single points in four functionals and with spin–orbit coupling, in PySCF, 5 runs (1 to 5 atoms): 10 to 843 s each on 4 vCPUs (AMD EPYC, Intel Xeon).", "ωB97X-D3(BJ) relaxations of an anion, with its vibrations, and its single points in four functionals and with spin–orbit coupling, in PySCF, 5 runs (1 to 5 atoms): 13 to 1,903 s each on 4 vCPUs (AMD EPYC, Intel Xeon).", "CCSD(T) in a quadruple-zeta basis, in PySCF, 6 runs (1 atoms): 6 to 10 s each on 4 vCPUs (AMD EPYC).", "search over shapes, conformers and spins, with the learned potential OrbMol-v2 (4 atoms): 18 s on 4 vCPUs (Intel Xeon)."]}